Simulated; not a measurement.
{"formula": "NbNiIr", "space_group": "P6_3/mmc", "property": "relaxed structure and formation energy", "method": {"name": "r²SCAN", "program": "dft", "known_error": "On alloys and other crystals with few anions or none in our tests, it missed measured formation enthalpies by 0.05 eV per atom and volumes by 1.5% on average. Its competing phases and elements may have used any of our builds. Put on one zero, their energies agreed within 0.13 meV per atom in nine of ten, but about one magnetic run in fifty ended in another state."}, "notes": ["A learned potential took the relaxation's first steps, and DFT finished it. No distortion of lower symmetry was looked for, except any that an order of spins or orbitals brings, so the crystal may be unstable against one.", "The values with spin–orbit coupling rest on a further run, with no atom moved. All the others leave it out.", "The hull is built from a list of measured and predicted phases of these elements, in the same method. Most of those were relaxed by a learned potential and then loosely by DFT, which in a few left the potential's cell as it was.", "In our tests the cohesive energies of 22 transition metals missed by 0.4 eV per atom on average, and a compound carries its elements' errors in proportion.", "The states at the Fermi level are averaged over about 0.1 eV.", "The formation energy is relative to bcc Nb, ferromagnetic fcc Ni and fcc Ir.", "Our list of phases has no other structure of this formula, so none was compared."], "structure": {"cell": {"a": 4.249, "c": 5.372}, "sites": [["Nb", "2c", "1/3", "2/3", 0.25], ["Ni", "2d", "1/3", "2/3", 0.75], ["Ir", "2a", 0, 0, 0]], "relaxed_in": "r²SCAN", "before_relaxation": {"source": "a calculated one from the Alexandria database", "space_group": "P6_3/mmc", "cell": {"a": 4.293, "c": 5.414}, "sites": [["Nb", "2c", "1/3", "2/3", 0.25], ["Ni", "2d", "1/3", "2/3", 0.75], ["Ir", "2a", 0, 0, 0]]}}, "values": {"formation_energy_eV_per_atom": -0.448, "energy_above_hull_meV_per_atom": 39, "cohesive_energy_eV_per_atom": 6.52, "band_gap_eV": 0.0, "states_at_fermi_level_per_eV_per_atom": 0.21, "unenhanced_sommerfeld_coefficient_mJ_per_K2_per_mol_of_atoms": 0.5, "density_g_per_cm3": 13.59, "volume_Å3_per_atom": 14.0, "magnetic_order": "none", "formation_energy_with_spin_orbit_eV_per_atom": -0.449, "band_gap_with_spin_orbit_eV": 0.0, "states_at_fermi_level_with_spin_orbit_per_eV_per_atom": 0.21, "dimensions_of_bonding": 3, "is_polar": false, "nearest_neighbours_Å": {"Nb–Ni": 2.45, "Ir–Ir": 2.69}, "neighbours": {"Nb": "5 Ni (3 at 2.45 and 2 at 2.69 Å) and 6 Ir at 2.80 Å", "Ni": "5 Nb (3 at 2.45 and 2 at 2.69 Å) and 6 Ir at 2.80 Å", "Ir": "2 Ir at 2.69 Å, 6 Nb at 2.80 Å and 6 Ni at 2.80 Å"}, "shortest_distances_of_other_pairs_Å": {"Nb–Nb": 3.64, "Ni–Ni": 3.64}, "lowest_mixture_of_other_formulas": [{"formula": "NbNi2Ir", "space_group": "Cmcm", "share_of_atoms": 0.667, "formation_energy_eV_per_atom": -0.436, "structure_is_from": "OQMD"}, {"formula": "NbIr", "space_group": "Cmcm", "share_of_atoms": 0.333, "formation_energy_eV_per_atom": -0.59}], "energy_above_that_mixture_meV_per_atom": 39}, "notes_on_the_results": {"notes": ["No lower state came from starting with parallel spins.", "Its electrons could fill whole bands, but these overlap the next by at least 0.71 eV."]}, "run_times": {"relaxation_and_ground_state": ["The learned potential PET-OMat, first guess at the structure, which DFT may not use (6 atoms): 11 s on 4 vCPUs (AMD EPYC).", "r²SCAN single point, 5 runs (6 atoms): from 6 s (567 k-points, light settings) to 10 s (1,296 k-points) on 4 vCPUs (AMD EPYC), summing to 42 s.", "r²SCAN relaxation (6 atoms, 567 k-points, 5 steps): 13 s on 4 vCPUs (AMD EPYC).", "r²SCAN single point with band energies, 3 runs (6 atoms, 648 k-points): from 8 s (bands at 14 k-points) to 11 s (bands at 218 k-points) on 4 vCPUs (AMD EPYC), summing to 28 s.", "r²SCAN single point with band energies (6 atoms, 648 k-points, bands at 625 k-points): 12 s on 16 vCPUs (AMD EPYC).", "r²SCAN single point with density of states (6 atoms, 294 k-points, 2,352-point k-mesh for the density of states): 13 s on 4 vCPUs (AMD EPYC).", "r²SCAN+SOC single point with density of states (6 atoms, 294 k-points, 2,352-point k-mesh for the density of states): 13 s on 16 vCPUs (AMD EPYC).", "Together these used 14 vCPU-minutes."]}}